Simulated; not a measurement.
{"formula": "Mn4Au2CN", "space_group": "P-3m1", "property": "electric field gradients and quadrupole couplings", "method": {"name": "r²SCAN", "program": "dft", "known_error": "These runs use the DFT code's usual PAW data, as the ground state did."}, "notes": ["The gradients are for atoms at rest. Vzz is the tensor's principal value of largest size. A coupling is the size of eQVzz/h, for the isotope's tabulated quadrupole moment Q (Stone, IAEA, INDC(NDS)-0833, 2021). A site's number counts its element's sites in the structure's order.", "Spin–orbit coupling is left out, which can move the gradients at and beside Au. In our tests it moved some heavy elements' by next to nothing, and Bi's in Bi₂Se₃ by over half.", "The gradients are those of the magnetic state, whose order, uneven filling of the orbitals or slight distortion can give a site a gradient or an asymmetry that the structure's symmetry forbids. Where it makes a site's atoms differ, the largest is given. An NQR line leaves out the hyperfine field of that order, which would split it.", "The remaining notes are on the crystal's structure and ground state.", "r²SCAN can give a metal moments that are too large, or that the real one lacks, and can choose the wrong order.", "r²SCAN's large moments on Mn made several metals' volumes over 5% too large in our tests."], "caution": "Some of these results are doubtful; see the notes after them.", "values": {"sites": {"Mn1": {"Vzz_1e21_V_per_m2": -2.37, "asymmetry": 0.21, "isotope": "55Mn", "quadrupole_coupling_size_MHz": 18.9, "highest_NQR_line_MHz": 5.62}, "Mn2": {"Vzz_1e21_V_per_m2": -2.01, "asymmetry": 0.4, "isotope": "55Mn", "quadrupole_coupling_size_MHz": 16.0, "highest_NQR_line_MHz": 4.67}, "Au": {"Vzz_1e21_V_per_m2": -8.25, "asymmetry": 0.79, "Vzz_axis": "along c", "isotope": "197Au", "quadrupole_coupling_size_MHz": 109, "highest_NQR_line_MHz": 60.0}, "C": {"Vzz_1e21_V_per_m2": -0.61, "asymmetry": 0.22}, "N": {"Vzz_1e21_V_per_m2": -0.62, "asymmetry": 0.41, "isotope": "14N", "quadrupole_coupling_size_MHz": 0.306, "highest_NQR_line_MHz": 0.261}}}, "structure": {"cell": {"a": 2.98, "c": 13.294}, "sites": [["Mn", "2d", "1/3", "2/3", 0.083], ["Mn", "2d", "1/3", "2/3", 0.4141], ["Au", "2d", "1/3", "2/3", 0.7508], ["C", "1a", 0, 0, 0], ["N", "1b", 0, 0, 0.5]], "relaxed_in": "r²SCAN", "starting_structure": "a calculated one from the Open Quantum Materials Database"}, "ground_state": {"method": "r²SCAN", "program": "dft", "energy_above_hull_meV_per_atom": 122, "magnetic_order": "antiferromagnetic"}, "notes_on_the_results": {"notes": ["By Löwdin's projections in the DFT code, Au's d orbitals hold 9.70 electrons, and dxy + dx²−y² − (dxz + dyz)/2 − dz² is +0.04, with z along the axis of Vzz. These counts move charge from anions to cations, so they compare only between sites with like neighbours, and to about 0.03 electron. A positive imbalance makes Vzz more positive, but uneven p orbitals, which aren't counted, often outweigh it.", "The gradient at Au is less sure than the known error says. Those of linear gold(I) were 11 to 38% too small, and those of square-planar gold(III) up to 1.9 mm/s off, most of all where the measured one is near zero.", "At Mn1, Mn2, C and N, a coarser mesh of k-points may change the gradient by up to a quarter, or by 0.04 × 10²¹ V/m² where it is small.", "The remaining notes are on the crystal's structure and ground state.", "In its magnetic order, a distortion strains the crystal by up to 0.5% and shifts atoms by up to 0.06 Å, which is averaged out in the structure that is given."]}, "run_times": {"this_property": ["r²SCAN single point with electric field gradients (16 atoms, 952 k-points, spin-polarised): 2.0 min on 16 vCPUs (Intel Xeon).", "r²SCAN single point with electric field gradients on a coarser k-mesh as a check (16 atoms, 432 k-points, spin-polarised): 67 s on 16 vCPUs (Intel Xeon).", "r²SCAN single point (16 atoms, 576 k-points, spin-polarised): 47 s on 16 vCPUs (AMD EPYC).", "Together these used 62 vCPU-minutes."]}}